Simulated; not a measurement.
{"material": "amorphous SiO₂/largely crystalline HfO₂ with an oxide layer of Sm, at 3.6×10¹⁴ cations/cm²", "family": "thinner and thicker dipole layers between amorphous silica and largely crystalline hafnia", "design": {"dopant": "Sm", "codopant": null, "share": 50, "cations": 4}, "added_cations_1e14_per_cm2": {"Sm": 3.63}, "method": "Learned potentials made this structure. NEP89 quenched the two films, and PET-MAD relaxed them, and then, with every mass set to 25 u, melted the middle of the stack at 5000 K, held it at 3200 K for 4.5 ps, cooled it to 1400 K in 9 ps and then to 100 K, and relaxed it. r²SCAN in our DFT code at 500 eV (PAW, Γ point, dipole correction) then relaxed it for up to 12 steps, towards 0.12 eV/Å. Atoms tagged 0 stayed where the potentials put them, and those tagged 2 moved as one body. The undoped stacks' and crystalline oxides' values were calculated beforehand in our DFT code, with the same PAW files. A threshold shift is the vacuum step of a blank, which is the same stack with a layer of HfO₂, less this stack's. The learned potential is poor for open 4f shells, so it melted Y in place of Sm, and only the DFT relaxation tells the two apart. There Sm is trivalent, with its 4f electrons held in the core, so their levels are left out of the gap. The blank's layer has as many cations as this one. What HSE06 adds to the blank is taken from a blank with eight. No cell was tested for whether bonds still join the silica to the hafnia.", "check_against_measurements": "At this dose the method failed its check. With La, Al and Y, mean shifts from the blank were 0.165 V off, where predicting no shift gives 0.166, though the three came out in the measured order. From the stack with no layer, which wasn't the check's zero, they were 0.05 V off. The measured values were interpolated or scaled from other doses, and the other elements and quantities are unchecked at this one. No measured shift was compared for Sm.", "limits": "There is no silicon channel, gate metal or fixed charge, and the layer was put at the interface by hand. The potentials have no explicit long-range electrostatics. PET-MAD's energies favour large dipoles more than r²SCAN's do, so it probably exaggerates differences between layers. The slab's free faces can set its gap. The melt's height is fixed by an assumed volume for each oxide, which the added thickness mostly repeats.", "note": "This is one small glass. Its step scatters from glass to glass by 0.6 to 1.2 V, depending on the layer, so only the mean of many is a prediction. A state's shares are as our DFT code divides it among the atoms, and another division would give other shares.", "caution": "Some of these results are doubtful; see the notes after them.", "zero_of_the_shifts": "The blank only adds HfO₂ to HfO₂, which should shift nothing, yet its vacuum step lies 0.21 ± 0.05 V from that of the stack with no layer, for an unknown cause. So the zero of these shifts is unsure by about that much, and those from the blank were mostly more negative than the measured ones.", "threshold_shift_of_all_cells_V": {"mean": -0.344, "standard_error": 0.074, "cells": 128, "mean_from_the_stack_with_no_layer": -0.13}, "r2SCAN": {"vacuum_step_hafnia_less_silica_eV": -0.346, "slab_gap_eV": 4.373, "highest_filled_state_shares": {"O": 0.95, "Si": 0.0, "Hf": 0.05, "Sm": 0.0}, "lowest_empty_state_shares": {"O": 0.5, "Si": 0.06, "Hf": 0.41, "Sm": 0.03}, "threshold_shift_V": -0.925, "largest_force_left_eV_per_angstrom": 0.035, "dopants": {"Sm": {"effective_coordination_number": 5.45, "oxygen_bond_angstrom": 2.344, "share_of_its_oxygens_on_Si": 0.48, "share_of_its_oxygens_on_Hf": 0.83}}, "Si_O_Si_bridges": 42, "oxygens_on_one_Si": 12, "O_O_bonds": 0}, "structure_from_the_learned_potentials": {"cell_angstrom": [10.5, 10.5, 28.0], "elements": "O O Si Si O O O O O Si O O O Si Si Si O O Si O Si O O Si O Si O Si O O O O O O O Si Si O Si O Si Si Si O O O Si Si O Si O O O O Si O O Si O O O O O O Si O O O O O Si O Hf O O O O Hf Hf Hf O O O O O Hf O Hf O Hf O O O O Hf Hf O O Hf O O O Hf Hf Hf O O O O Hf O O Hf O O Hf Hf O O O O O O O O Hf O Hf O O O O Hf O O O Hf Hf O Hf O O Hf O O O O Sm Sm O Sm O Sm O", "tags": "0101110001010011111010110011101101100000001000010100000110111011010100112212122211112121211122221212111212221122211211221221111211121221222112121111111111", "positions_angstrom": [[4.548, 9.423, 6.336], [9.826, 3.466, 9.432], [1.286, 8.733, 8.945], [0.377, 2.274, 9.869], [4.907, 4.804, 14.162], [4.035, 1.879, 11.134], [8.358, 1.677, 8.507], [8.595, 7.397, 7.8], [8.01, 4.345, 7.612], [4.552, 5.456, 10.097], [7.079, 8.586, 5.847], [2.445, 0.495, 12.385], [4.397, 6.359, 8.723], [4.321, 5.8, 7.227], [8.613, 0.27, 13.885], [4.014, 0.982, 12.521], [9.214, 9.074, 10.049], [7.406, 7.269, 15.073], [7.42, 5.94, 11.282], [0.946, 1.65, 8.489], [9.324, 7.574, 9.269], [2.76, 8.645, 8.258], [6.001, 1.415, 9.746], [3.879, 3.561, 14.06], [8.089, 6.135, 5.621], [7.242, 4.876, 6.267], [8.317, 10.249, 12.344], [4.647, 2.336, 9.73], [9.082, 1.817, 13.74], [6.336, 0.711, 5.365], [5.818, 6.118, 10.909], [3.049, 5.354, 10.794], [6.229, 2.314, 7.404], [9.925, 10.181, 14.677], [2.817, 3.891, 12.907], [0.662, 1.818, 6.878], [0.393, 9.435, 6.271], [3.767, 2.085, 8.338], [6.037, 2.273, 5.806], [2.039, 2.406, 6.302], [8.977, 3.139, 8.076], [6.831, 1.205, 8.405], [1.825, 9.571, 11.911], [0.237, 0.528, 5.972], [6.647, 10.227, 7.784], [4.456, 2.57, 5.666], [3.451, 2.866, 6.921], [9.546, 10.121, 11.26], [1.895, 8.942, 5.829], [1.988, 4.458, 11.674], [9.952, 2.892, 6.793], [6.951, 3.549, 5.295], [3.434, 4.455, 7.203], [9.718, 8.455, 5.677], [8.378, 7.651, 6.213], [4.977, 3.924, 9.752], [1.358, 3.13, 10.85], [3.227, 8.516, 6.684], [10.047, 1.154, 10.768], [10.006, 7.106, 14.357], [4.983, 10.256, 12.819], [3.613, 6.975, 6.356], [3.404, 5.719, 17.505], [7.771, 6.834, 12.631], [6.135, 9.835, 6.286], [8.468, 6.551, 10.171], [0.512, 7.299, 9.122], [0.21, 9.589, 12.248], [0.296, 9.447, 7.884], [5.799, 5.492, 6.661], [8.462, 6.554, 14.087], [1.706, 9.508, 10.287], [1.395, 0.143, 21.175], [5.229, 8.897, 20.696], [6.592, 1.896, 16.975], [0.026, 0.147, 22.648], [0.653, 7.098, 19.014], [9.232, 1.893, 22.276], [1.394, 7.143, 21.174], [9.232, 8.891, 22.278], [2.159, 6.386, 14.891], [0.66, 4.929, 16.732], [6.366, 9.124, 16.756], [6.324, 6.93, 18.98], [5.275, 7.146, 22.654], [0.228, 1.567, 15.197], [8.086, 0.143, 22.704], [5.104, 5.284, 18.62], [2.506, 1.893, 20.892], [10.238, 5.329, 18.551], [5.957, 5.519, 16.77], [4.088, 0.619, 17.663], [0.027, 7.146, 22.649], [8.086, 3.644, 22.703], [3.979, 8.892, 22.279], [6.643, 7.143, 21.18], [1.328, 2.012, 17.076], [10.479, 5.399, 20.691], [10.452, 8.958, 18.539], [7.754, 1.893, 20.892], [7.408, 0.059, 14.91], [8.79, 8.593, 17.496], [0.565, 5.279, 14.672], [1.394, 3.643, 21.175], [2.308, 0.162, 17.183], [8.086, 7.142, 22.705], [5.275, 0.145, 22.653], [7.755, 5.394, 20.891], [1.164, 3.734, 19.047], [5.346, 1.825, 18.559], [7.757, 8.892, 20.892], [5.275, 3.645, 22.655], [3.978, 5.393, 22.28], [1.873, 0.309, 15.234], [6.437, 3.742, 18.945], [3.979, 1.892, 22.281], [7.642, 0.098, 17.245], [8.637, 5.836, 17.487], [10.48, 8.898, 20.692], [5.228, 5.398, 20.697], [1.279, 8.916, 17.001], [0.026, 3.644, 22.647], [2.834, 3.644, 22.703], [4.372, 7.894, 15.299], [9.239, 0.238, 18.625], [10.288, 1.93, 18.555], [3.157, 3.701, 15.541], [6.644, 0.142, 21.181], [6.61, 0.307, 19.021], [9.135, 3.546, 18.646], [0.548, 3.303, 14.337], [2.834, 0.143, 22.703], [7.215, 7.341, 17.19], [10.479, 1.898, 20.69], [2.508, 8.894, 20.888], [1.252, 0.172, 18.983], [9.231, 5.393, 22.277], [6.643, 3.644, 21.18], [5.228, 1.898, 20.696], [2.402, 3.885, 17.392], [9.28, 1.825, 16.61], [2.833, 7.143, 22.702], [4.08, 6.044, 15.55], [2.506, 5.394, 20.89], [8.851, 4.954, 14.307], [3.954, 3.422, 18.541], [0.665, 5.123, 12.372], [9.446, 3.574, 12.498], [7.726, 3.776, 16.997], [7.789, 4.415, 11.558], [1.205, 8.61, 14.665], [4.315, 2.043, 13.754], [5.873, 9.06, 14.409], [2.361, 8.415, 12.841]]}, "structure_after_r2SCAN": {"cell_angstrom": [10.5, 10.5, 28.0], "elements": "O O Si Si O O O O O Si O O O Si Si Si O O Si O Si O O Si O Si O Si O O O O O O O Si Si O Si O Si Si Si O O O Si Si O Si O O O O Si O O Si O O O O O O Si O O O O O Si O Hf O O O O Hf Hf Hf O O O O O Hf O Hf O Hf O O O O Hf Hf O O Hf O O O Hf Hf Hf O O O O Hf O O Hf O O Hf Hf O O O O O O O O Hf O Hf O O O O Hf O O O Hf Hf O Hf O O Hf O O O O Sm Sm O Sm O Sm O", "tags": "0101110001010011111010110011101101100000001000010100000110111011010100112212122211112121211122221212111212221122211211221221111211121221222112121111111111", "positions_angstrom": [[4.548, 9.423, 6.336], [9.802, 3.437, 9.453], [1.286, 8.733, 8.945], [0.363, 2.228, 9.865], [4.77, 4.794, 14.082], [3.973, 1.962, 11.079], [8.358, 1.677, 8.507], [8.595, 7.397, 7.8], [8.01, 4.345, 7.612], [4.508, 5.459, 10.09], [7.079, 8.586, 5.847], [2.37, 0.568, 12.325], [4.397, 6.359, 8.723], [4.321, 5.8, 7.227], [8.434, 0.205, 13.808], [3.95, 1.03, 12.43], [9.222, 9.053, 10.019], [7.188, 7.171, 14.989], [7.33, 5.942, 11.211], [0.946, 1.65, 8.489], [9.32, 7.558, 9.267], [2.76, 8.645, 8.258], [6.002, 1.446, 9.742], [3.772, 3.529, 14.006], [8.089, 6.135, 5.621], [7.242, 4.876, 6.267], [8.249, 10.145, 12.261], [4.653, 2.374, 9.708], [8.888, 1.75, 13.636], [6.336, 0.711, 5.365], [5.73, 6.179, 10.897], [3.005, 5.318, 10.763], [6.229, 2.314, 7.404], [9.73, 10.128, 14.614], [2.697, 3.823, 12.861], [0.662, 1.818, 6.878], [0.393, 9.435, 6.271], [3.767, 2.085, 8.338], [6.037, 2.273, 5.806], [2.039, 2.406, 6.302], [8.977, 3.139, 8.076], [6.831, 1.205, 8.405], [1.832, 9.613, 11.86], [0.237, 0.528, 5.972], [6.647, 10.227, 7.784], [4.456, 2.57, 5.666], [3.451, 2.866, 6.921], [9.527, 10.074, 11.25], [1.895, 8.942, 5.829], [1.916, 4.439, 11.631], [9.952, 2.892, 6.793], [6.951, 3.549, 5.295], [3.434, 4.455, 7.203], [9.718, 8.455, 5.677], [8.378, 7.651, 6.213], [4.99, 3.956, 9.704], [1.332, 3.091, 10.817], [3.227, 8.516, 6.684], [10.005, 1.128, 10.764], [9.811, 7.02, 14.274], [4.909, 10.284, 12.58], [3.613, 6.975, 6.356], [3.136, 5.672, 17.39], [7.661, 6.806, 12.565], [6.135, 9.835, 6.286], [8.431, 6.543, 10.141], [0.512, 7.299, 9.122], [0.212, 9.564, 12.233], [0.296, 9.447, 7.884], [5.799, 5.492, 6.661], [8.275, 6.471, 14.036], [1.665, 9.584, 10.241], [1.085, 0.113, 21.036], [4.92, 8.867, 20.557], [6.339, 1.842, 16.821], [-0.283, 0.117, 22.509], [0.379, 7.072, 18.877], [8.922, 1.863, 22.136], [1.085, 7.113, 21.035], [8.922, 8.861, 22.139], [1.964, 6.274, 14.74], [0.417, 4.875, 16.598], [6.107, 9.075, 16.608], [6.051, 6.898, 18.862], [4.965, 7.116, 22.515], [0.047, 1.519, 15.083], [7.777, 0.113, 22.564], [4.852, 5.236, 18.5], [2.197, 1.863, 20.752], [9.978, 5.3, 18.419], [5.688, 5.53, 16.646], [3.854, 0.61, 17.532], [-0.282, 7.116, 22.509], [7.777, 3.614, 22.563], [3.67, 8.862, 22.14], [6.334, 7.113, 21.041], [1.099, 1.974, 16.952], [10.17, 5.369, 20.552], [10.191, 8.935, 18.41], [7.445, 1.863, 20.752], [7.193, 0.001, 14.78], [8.519, 8.575, 17.391], [0.355, 5.202, 14.57], [1.085, 3.613, 21.035], [2.082, 0.13, 17.096], [7.776, 7.112, 22.566], [4.966, 0.115, 22.513], [7.446, 5.364, 20.752], [0.899, 3.702, 18.911], [5.117, 1.816, 18.419], [7.448, 8.862, 20.753], [4.966, 3.615, 22.515], [3.669, 5.363, 22.141], [1.709, 0.289, 15.135], [6.173, 3.712, 18.8], [3.67, 1.862, 22.142], [7.371, 0.049, 17.116], [8.403, 5.851, 17.361], [10.171, 8.868, 20.552], [4.919, 5.368, 20.558], [1.05, 8.89, 16.904], [-0.283, 3.614, 22.507], [2.525, 3.614, 22.563], [4.052, 7.879, 15.234], [8.974, 0.222, 18.472], [10.02, 1.91, 18.411], [3.02, 3.648, 15.463], [6.334, 0.112, 21.041], [6.335, 0.269, 18.877], [8.875, 3.526, 18.466], [0.373, 3.238, 14.187], [2.525, 0.113, 22.564], [6.956, 7.313, 17.1], [10.17, 1.868, 20.55], [2.198, 8.864, 20.749], [0.976, 0.155, 18.858], [8.921, 5.363, 22.137], [6.334, 3.614, 21.041], [4.919, 1.868, 20.557], [2.166, 3.835, 17.283], [9.075, 1.812, 16.451], [2.524, 7.113, 22.562], [3.865, 6.007, 15.472], [2.197, 5.364, 20.75], [8.623, 4.864, 14.255], [3.696, 3.384, 18.427], [0.569, 5.108, 12.26], [9.336, 3.455, 12.268], [7.523, 3.757, 16.675], [7.621, 4.397, 11.409], [1.099, 8.535, 14.558], [4.283, 2.034, 13.695], [5.644, 8.946, 14.213], [2.432, 8.439, 12.714]]}, "notes_on_the_results": {"known_limit": "Where our DFT code holds a lanthanide's 4f shell in the core, it uses pslibrary's PAW files with an added f projector. That projector was set by agreement with VASP, so a repeat in VASP isn't wholly independent. "}, "run_times": ["melt and quench of 2 cells with the learned potential PET-MAD, 64 runs (154 atoms): 2,962 to 6,970 s each on 4 vCPUs (AMD EPYC).", "r²SCAN relaxation in our DFT code, 128 runs (154 atoms): 125 to 928 s each on 16 vCPUs (AMD EPYC, Intel Xeon).", "HSE06 single point in our DFT code, 4 runs (154 atoms): 391 to 704 s each on 16 vCPUs (AMD EPYC, Intel Xeon)."]}